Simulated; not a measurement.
{"material": "P4₂/mnm IrO₂(100) on Pbam Ti₉Se₂(010)", "family": "joints between two conductors", "design": {"substrate": "Ti9Se2", "film": "IrO2", "fit": 1}, "method": "One abrupt interface between two stoichiometric slabs in vacuum, at 0 K, with the film strained to the substrate. Indices are on the axes of each space group's standard setting. Each crystal was relaxed beforehand in r²SCAN+rVV10 in VASP. The learned potential PET-MAD ranked its faces and endings, and with D3 chose the arrangement, and but for magnetic metals and some other magnets set the film's thinning and inner displacements and each slab's far face, which DFT holds as they are. r²SCAN+rVV10 in our DFT code (PAW, 480 eV, dipole correction) relaxed up to 6 Å on each side of the interface, and the same atoms of each slab alone, for up to three pairs of endings. The values are those of the pair with the highest work of separation less the cost of its two cuts, which is the potential's less what the bare slabs gain in DFT.", "check_against_measurements": {"summary": "The works were compared with published values for 30 pairs. The 6 pairs of solid elements, whose values rest on estimated surface energies, were 0.27 J/m² off (root mean square), but the 24 of a metal on a carbide, nitride or boride, mostly measured as liquid drops and then raised by 28% (the median by which the solid metals' calculated surface energies exceed their liquids' measured surface tensions), were 1.3 J/m² too high on average, and their differences hardly beat predicting none (1.15 against 1.26 J/m²). The work functions of 41 faces, nearly all of elements, were 0.31 eV off, and 0.11 eV too low on average. Works between other compounds, and the distance, are unchecked. About a fifth of the library was added after this comparison: most of its magnets, ordered alloys and semimetals, every crystal of over 24 atoms, and those with Pr, Nd or a noble gas.", "properties": {"work of separation": {"bar": "missed, with an error in a change of 1.18 J/m², against a bar of 0.45 and 1.44 for predicting no change", "least_change_taken_as_resolved": "1.45 J/m²"}, "contact potential": {"bar": "missed, with an error in a change of 0.41 eV, against a bar of 0.30 and 0.82 for predicting no change", "least_change_taken_as_resolved": "0.45 eV"}}}, "warnings": ["Nothing tests how far the two crystals would react in time, or whether this interface could be grown. Other faces, endings or oxygen contents can give very different values."], "caution": "Some of these results are doubtful; see the notes after them.", "substrate": {"formula": "Ti9Se2", "space_group": "Pbam", "lattice_lengths_A": [6.796, 15.381, 3.469], "face": "(010)", "cells_in_the_ending": 1, "outer_planes_before_relaxing": "TiSe, Ti at 1.1 Å, Ti at 2.0 Å, Ti at 2.4 Å", "on_the_relaxed_bare_face": "each element's outermost atom lies at a depth of 0.0 Å for Se and 0.3 Å for Ti", "bare_work_function_eV": 4.03}, "film": {"formula": "IrO2", "space_group": "P4_2/mnm", "lattice_lengths_A": [4.47, 4.47, 3.159], "face": "(100)", "cells_in_the_ending": 1, "outer_planes_before_relaxing": "O, Ir at 0.9 Å, O at 1.7 Å, O at 2.2 Å", "on_the_relaxed_bare_face": "each element's outermost atom lies at a depth of 0.0 Å for O and 0.9 Å for Ir", "note": "The lattice lengths are the unstrained crystal's, and the bare levels the strained film's.", "bare_work_function_eV": 6.14}, "fit": "5 cells of IrO₂(100) on 3 of Ti₉Se₂(010), with [012] along [101], in 70.7 Å² and 156 atoms; the film is strained by +2.6% and −2.3% in the plane and −0.6% along its normal", "values": {"work_of_separation_J_per_m2": 4.85, "shortest_distance_across_A": 1.82, "contact_potential_eV": 2.11}, "standard_errors": {}, "definitions": {"work_of_separation_J_per_m2": "The energy to part the interface into two relaxed slabs, with the film still strained.", "shortest_distance_across_A": "The shortest distance between an atom of the substrate and one of the film.", "contact_potential_eV": "The film's work function less the substrate's, on the bare faces that join."}, "search": ["the learned potential PET-MAD, with D3's dispersion, relaxed 32 placings, and has a work of separation of 4.75 J/m² for this one", "Ti₉Se₂ ends, before relaxing and in one cell of its face, in TiSe, Ti at 1.1 Å, Ti at 2.0 Å, Ti at 2.4 Å", "IrO₂ ends, before relaxing and in one cell of its face, in O, Ir at 0.9 Å, O at 1.7 Å, O at 2.2 Å"], "other_endings": [], "bonding": "shortest distance across 1.82 Å (O–Ti, the film's atom first); contacts within 1.17 times their covalent radii and 0.7 Å of both atoms' shortest: O–Ti 17.0 per nm² at 1.82–2.25 Å, Ir–Ti 4.2 per nm² at 2.44–2.59 Å, Ir–Se 2.8 per nm² at 2.51–2.91 Å", "structure": {"cell_A": [[3.469, 6.796, 0.0], [-6.938, 6.796, 0.0], [0.0, 0.0, 43.2]], "symbols": "Ti Se Ti Ti Ti Ti Ti Ti Ti Se Ti Ti Se Ti Ti Ti Ti Ti Ti Ti Se Ti Ti Se Ti Ti Ti Ti Ti Ti Ti Se Ti Ti Se Ti Ti Ti Ti Ti Ti Ti Se Ti Ti Se Ti Ti Ti Ti Ti Ti Ti Se Ti Ti Se Ti Ti Ti Ti Ti Ti Ti Se Ti O Ir O O Ir O O Ir O O Ir O O Ir O O Ir O O Ir O O Ir O O Ir O O Ir O O Ir O O Ir O O Ir O O Ir O O Ir O O Ir O O Ir O O Ir O O Ir O O Ir O O Ir O O Ir O O Ir O O Ir O O Ir O O Ir O O Ir O O Ir O O Ir O O Ir O", "substrate_atoms": 66, "positions_from_the_learned_potential_A": [[-3.47, 8.74, 7.76], [-5.21, 6.76, 7.57], [-1.73, 10.9, 8.45], [-3.47, 12.9, 9.38], [-1.73, 8.34, 9.79], [-3.47, 10.25, 10.45], [-5.2, 5.3, 11.42], [-3.47, 7.52, 11.79], [-1.73, 9.54, 12.68], [-1.73, 6.92, 13.57], [-3.47, 11.69, 13.76], [-3.47, 8.29, 15.01], [-1.73, 10.32, 15.2], [-5.2, 6.14, 16.08], [-3.45, 10.93, 16.96], [-1.59, 8.61, 17.35], [-3.28, 7.01, 18.73], [-5.16, 5.2, 18.88], [-3.33, 9.61, 19.36], [-1.89, 8.01, 21.23], [-1.81, 10.69, 21.14], [-3.91, 12.57, 20.99], [-0.01, 1.94, 7.76], [1.73, 6.76, 7.57], [1.73, 4.1, 8.45], [-0.0, 6.1, 9.38], [-5.2, 8.34, 9.79], [0.0, 3.45, 10.45], [1.73, 5.3, 11.42], [0.0, 0.72, 11.79], [-5.2, 9.54, 12.68], [-5.2, 6.92, 13.57], [0.0, 4.89, 13.76], [0.0, 1.49, 15.01], [1.73, 3.52, 15.2], [1.73, 6.14, 16.08], [0.01, 4.01, 16.94], [-5.11, 8.62, 17.38], [3.3, 6.83, 18.27], [1.57, 4.72, 18.86], [-0.02, 2.53, 19.4], [-5.1, 7.6, 20.76], [-5.1, 10.1, 21.06], [-0.28, 5.64, 21.27], [-0.01, 8.74, 7.76], [-1.74, 6.76, 7.57], [-1.73, 4.1, 8.45], [-3.47, 6.1, 9.38], [1.73, 8.34, 9.79], [-3.47, 3.45, 10.45], [-1.73, 5.3, 11.42], [0.0, 7.52, 11.79], [-1.73, 2.74, 12.68], [1.73, 6.92, 13.57], [-3.47, 4.89, 13.76], [0.0, 8.29, 15.01], [-1.73, 3.52, 15.2], [-1.73, 6.14, 16.08], [-3.48, 4.16, 16.98], [-1.83, 1.96, 17.27], [0.38, 6.97, 18.75], [-1.59, 5.09, 18.68], [-0.16, 9.55, 19.42], [1.52, 8.09, 22.15], [-1.76, 3.67, 20.63], [-3.35, 5.43, 22.04], [-2.44, 6.02, 35.63], [-4.05, 5.78, 34.58], [-3.07, 7.28, 33.7], [-3.39, 4.54, 33.27], [-1.62, 4.46, 32.35], [-4.7, 7.08, 31.46], [-2.27, 5.72, 31.01], [-4.05, 5.82, 30.12], [-3.05, 7.28, 29.25], [-3.4, 4.56, 28.76], [-1.61, 4.44, 27.88], [-4.68, 7.03, 27.07], [-2.26, 5.65, 26.48], [-4.08, 5.86, 25.64], [-3.07, 7.39, 24.85], [-3.55, 4.88, 24.0], [-1.65, 4.58, 23.44], [-4.58, 6.89, 22.48], [-4.52, 10.1, 35.63], [0.81, 3.06, 34.58], [1.79, 4.57, 33.7], [-5.47, 8.62, 33.27], [-3.7, 8.54, 32.35], [0.15, 4.36, 31.46], [-4.35, 9.8, 31.01], [0.81, 3.1, 30.12], [1.8, 4.57, 29.25], [-5.48, 8.64, 28.76], [-3.7, 8.53, 27.89], [0.19, 4.28, 27.04], [-4.32, 9.72, 26.47], [0.82, 3.06, 25.62], [1.77, 4.6, 24.89], [-5.53, 8.73, 24.02], [-3.56, 8.51, 23.34], [0.15, 4.33, 22.64], [0.34, 7.38, 35.63], [-1.27, 7.14, 34.58], [-0.29, 8.64, 33.7], [-0.62, 5.9, 33.27], [1.15, 5.82, 32.35], [-1.93, 8.44, 31.46], [0.5, 7.08, 31.01], [-1.27, 7.18, 30.12], [-0.28, 8.64, 29.25], [-0.63, 5.92, 28.76], [1.16, 5.8, 27.88], [-1.91, 8.39, 27.07], [0.53, 7.03, 26.5], [-1.28, 7.19, 25.69], [-0.39, 8.74, 24.89], [-0.64, 6.08, 24.21], [1.16, 5.88, 23.33], [0.0, 7.73, 20.69], [-1.74, 11.46, 35.63], [-3.36, 11.22, 34.58], [-5.84, 5.92, 33.7], [-2.7, 9.98, 33.27], [-0.93, 9.9, 32.35], [-4.01, 12.51, 31.46], [-1.58, 11.16, 31.01], [-3.35, 11.25, 30.12], [-5.83, 5.92, 29.25], [-2.71, 10.0, 28.76], [-0.93, 9.89, 27.89], [-3.98, 12.46, 27.05], [-1.55, 11.12, 26.48], [-3.36, 11.26, 25.65], [-5.88, 6.03, 24.88], [-2.82, 10.08, 24.13], [-1.11, 9.62, 23.3], [-3.88, 12.21, 22.78], [-0.36, 1.95, 35.63], [1.5, 8.5, 34.58], [-0.99, 3.21, 33.7], [2.16, 7.26, 33.27], [-6.48, 7.18, 32.35], [-2.62, 3.0, 31.46], [-0.19, 1.64, 31.01], [1.5, 8.54, 30.12], [-0.97, 3.21, 29.25], [2.15, 7.28, 28.76], [-6.48, 7.16, 27.89], [-2.6, 2.95, 27.07], [-0.17, 1.56, 26.47], [1.49, 8.56, 25.67], [-0.99, 3.25, 24.9], [2.11, 7.55, 23.99], [-6.46, 7.19, 23.18], [-2.62, 2.84, 22.87]], "relaxed_positions_A": [[-3.47, 8.74, 7.76], [-5.21, 6.76, 7.57], [-1.73, 10.9, 8.45], [-3.47, 12.9, 9.38], [-1.73, 8.34, 9.79], [-3.47, 10.25, 10.45], [-5.2, 5.3, 11.42], [-3.47, 7.52, 11.79], [-1.73, 9.54, 12.68], [-1.73, 6.92, 13.57], [-3.47, 11.69, 13.76], [-3.47, 8.29, 15.01], [-1.73, 10.32, 15.2], [-5.2, 6.14, 16.08], [-3.44, 10.94, 16.98], [-1.62, 8.61, 17.37], [-3.36, 7.1, 18.62], [-5.16, 5.24, 18.9], [-3.31, 9.61, 19.35], [-1.91, 7.95, 21.32], [-1.83, 10.62, 21.18], [-3.81, 12.48, 21.05], [-0.01, 1.94, 7.76], [1.73, 6.76, 7.57], [1.73, 4.1, 8.45], [-0.0, 6.1, 9.38], [-5.2, 8.34, 9.79], [0.0, 3.45, 10.45], [1.73, 5.3, 11.42], [0.0, 0.72, 11.79], [-5.2, 9.54, 12.68], [-5.2, 6.92, 13.57], [0.0, 4.89, 13.76], [0.0, 1.49, 15.01], [1.73, 3.52, 15.2], [1.73, 6.14, 16.08], [-0.0, 4.03, 16.95], [-5.17, 8.64, 17.37], [3.33, 6.93, 18.4], [1.63, 4.87, 18.75], [-0.06, 2.63, 19.37], [-5.11, 7.67, 20.87], [-5.15, 10.22, 20.94], [-0.09, 5.55, 21.27], [-0.01, 8.74, 7.76], [-1.74, 6.76, 7.57], [-1.73, 4.1, 8.45], [-3.47, 6.1, 9.38], [1.73, 8.34, 9.79], [-3.47, 3.45, 10.45], [-1.73, 5.3, 11.42], [0.0, 7.52, 11.79], [-1.73, 2.74, 12.68], [1.73, 6.92, 13.57], [-3.47, 4.89, 13.76], [0.0, 8.29, 15.01], [-1.73, 3.52, 15.2], [-1.73, 6.14, 16.08], [-3.5, 4.14, 17.02], [-1.8, 1.95, 17.31], [0.25, 7.02, 18.78], [-1.68, 5.11, 18.69], [-0.12, 9.55, 19.52], [1.62, 8.06, 22.17], [-1.74, 3.75, 20.71], [-3.41, 5.32, 22.11], [-2.37, 5.99, 35.67], [-3.98, 5.75, 34.61], [-3.0, 7.25, 33.74], [-3.32, 4.51, 33.3], [-1.56, 4.43, 32.39], [-4.63, 7.05, 31.49], [-2.21, 5.69, 31.04], [-3.98, 5.79, 30.15], [-2.99, 7.25, 29.28], [-3.34, 4.53, 28.79], [-1.55, 4.42, 27.92], [-4.61, 7.0, 27.13], [-2.18, 5.62, 26.52], [-4.01, 5.81, 25.7], [-3.02, 7.36, 24.94], [-3.49, 4.8, 24.04], [-1.55, 4.55, 23.49], [-4.49, 6.87, 22.54], [-4.45, 10.07, 35.67], [0.88, 3.03, 34.61], [1.86, 4.54, 33.74], [-5.4, 8.59, 33.3], [-3.64, 8.51, 32.39], [0.22, 4.33, 31.49], [-4.29, 9.77, 31.04], [0.88, 3.07, 30.15], [1.87, 4.53, 29.28], [-5.42, 8.61, 28.79], [-3.64, 8.5, 27.93], [0.26, 4.25, 27.09], [-4.26, 9.69, 26.52], [0.9, 3.03, 25.66], [1.82, 4.61, 24.97], [-5.44, 8.76, 24.05], [-3.43, 8.49, 23.35], [0.25, 4.3, 22.75], [0.4, 7.35, 35.67], [-1.21, 7.11, 34.61], [-0.22, 8.61, 33.74], [-0.55, 5.87, 33.3], [1.22, 5.79, 32.39], [-1.86, 8.4, 31.49], [0.57, 7.05, 31.04], [-1.2, 7.15, 30.15], [-0.21, 8.61, 29.28], [-0.56, 5.89, 28.79], [1.22, 5.77, 27.92], [-1.85, 8.36, 27.12], [0.6, 7.0, 26.53], [-1.21, 7.16, 25.73], [-0.32, 8.76, 24.98], [-0.59, 6.1, 24.21], [1.24, 5.88, 23.38], [-0.0, 7.74, 20.77], [-1.68, 11.43, 35.67], [-3.29, 11.19, 34.61], [-5.77, 5.89, 33.74], [-2.63, 9.95, 33.3], [-0.86, 9.87, 32.39], [-3.94, 12.48, 31.49], [-1.51, 11.12, 31.04], [-3.29, 11.22, 30.15], [-5.76, 5.89, 29.28], [-2.64, 9.97, 28.79], [-0.86, 9.86, 27.93], [-3.92, 12.43, 27.1], [-1.49, 11.08, 26.52], [-3.3, 11.23, 25.7], [-5.81, 6.02, 24.96], [-2.78, 10.1, 24.16], [-1.03, 9.71, 23.38], [-3.81, 12.23, 22.86], [-0.29, 1.92, 35.67], [1.57, 8.47, 34.61], [-0.92, 3.18, 33.74], [2.23, 7.23, 33.3], [-6.41, 7.15, 32.39], [-2.55, 2.97, 31.49], [-0.12, 1.61, 31.04], [1.57, 8.5, 30.15], [-0.9, 3.18, 29.28], [2.22, 7.25, 28.79], [-6.41, 7.14, 27.93], [-2.54, 2.92, 27.12], [-0.09, 1.53, 26.5], [1.56, 8.54, 25.7], [-0.93, 3.25, 24.95], [2.2, 7.54, 24.01], [-6.37, 7.19, 23.26], [-2.54, 2.77, 22.93]], "largest_force_eV_per_A": 0.11}, "notes_on_the_results": {"warnings": ["The joined cell has rearranged, moving an atom of Ti in Ti₉Se₂ by 1.9 Å and an atom of O in IrO₂ by 2.7 Å, and another search could end elsewhere.", "The crystals have begun to react or mix, and the values include that. These atoms have lost at least half of their shortest bonds to their own crystal, and are bonded to the other: 1 Ti of Ti₉Se₂ (from Ti to O) and 1 O of IrO₂ (from Ir to Ti)."]}, "run_times": ["structure search with the learned potential PET-MAD and D3 (156 atoms): 581 s on 16 vCPUs (AMD EPYC).", "r²SCAN+rVV10 relaxation of a slab in our DFT code, 3 runs (66 to 156 atoms): 92 to 930 s each on 16 vCPUs (AMD EPYC, Intel Xeon).", "r²SCAN+rVV10 single point of a slab in our DFT code (156 atoms): 263 s on 60 vCPUs (AMD EPYC).", "r²SCAN+rVV10 single point of a slab in our DFT code, 2 runs (66 to 90 atoms): 107 to 137 s each on 16 vCPUs (AMD EPYC)."]}